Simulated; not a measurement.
{"material": "amorphous Zn₄₉Ga₃₂Sn₁₉ oxide", "family": "amorphous oxide semiconductors", "design": {"base": "Zn", "second": "Ga", "second_percent": 32, "third": "Sn", "third_percent": 19, "fourth": null, "fourth_percent": 0}, "nominal_atomic_percent": {"Ga": 13.62, "O": 57.45, "Sn": 8.09, "Zn": 20.85}, "method": "The learned potential PET-MAD-S 1.6 cooled 6 melts of about 101 atoms (starting temperature 2900 to 3700 K) at 63 to 200 K/ps, with its pressure corrected to DFT's, to 45% of their starting temperature, and then to 300 K in a few ps. r²SCAN+rVV10 then relaxed each glass's atoms and volume at 0 K. Springs kept the hot anions from pairing. So fast a quench leaves more disorder than a real glass has, and the composition may really crystallise or unmix. VASP then calculated the cells in r²SCAN+rVV10 at one k-point, without spin. A cell counts as relaxed if no force is over 0.15 eV/Å. A learned potential proposes how the ions follow a strain or a field, and directions in which it slides are pinned. That can leave one cell's modulus a fifth too high. The moduli are Voigt's averages, an upper bound. Neighbours are counted within 1.32 times the cation's usual distance to its three nearest anions, and their means are over the cations. The mean bond length averages each kind of bond's median. The formation energy is from the elements' crystals and molecules, whose runs had their own cutoff and k-meshes, with no correction. The electrons' responses are plain r²SCAN's. ε∞ is from our DFT code, by perturbation theory on a 3×3×3 mesh, with the cells as VASP had relaxed them. The ions' part of κ is VASP's, with Born charges from a finite field at one k-point. The spectrum is VASP's, of independent electrons on a 3×3×3 mesh, with the empty bands raised by HSE06's shift. Tauc's line is fitted where α is 30,000 to 200,000 per cm, and no gap is given where it ends well below the cells' lowest transitions. The index is at 633 nm, from our DFT code's ε∞, with that spectrum's dispersion.", "check_against_measurements": {"summary": "Against measurements on dense films and bulk glasses of oxides and oxynitrides, this method's mean error, and its root-mean-square error in a change, were: density 1% low and 5% (45 cases); Young's modulus 18% low and 21% (29 cases); index 1% high and 3% (34 cases); dielectric constant κ 3% low and 37% (76 cases); Tauc gap 13% low and 23% (31 cases, and 1 with no value). Over amorphous materials of all sorts, they were 1% high and 2% for 50 bond lengths, and 1% high and 13% for 53 coordination numbers. No formation energy or thermal conductivity was compared. Those cases had ε∞ from VASP's finite field at one k-point, so the index and κ with our DFT code's ε∞ haven't been compared with measurements.", "properties": {"density": {"bar": "met", "least_change_taken_as_resolved": "12%"}, "Young's modulus": {"bar": "missed, with an error in a change of 21% (23% among films), against a bar of 11% and 64% for predicting no change", "least_change_taken_as_resolved": "26%"}, "refractive index": {"bar": "missed, with an error in a change of 4.1% among films, against a bar of 3.5% and 19% for predicting no change", "least_change_taken_as_resolved": "7%"}, "dielectric constant κ": {"bar": "missed, with an error in a change of 37% (45% among films), against a bar of 15% and 90% for predicting no change", "least_change_taken_as_resolved": "57%"}, "mean bond length": {"bar": "missed, with an error in a change of 2.7% among films, against a bar of 2% and 22% for predicting no change", "least_change_taken_as_resolved": "4%"}, "mean coordination number": {"bar": "missed, with an error in a change of 13% (15% among films), against a bar of 10% and 69% for predicting no change", "least_change_taken_as_resolved": "17%"}}}, "density_g_per_cm3": {"mean": 5.725, "standard_error": 0.03, "cells": 6}, "youngs_modulus_gpa": {"mean": 105.611, "standard_error": 1.546, "cells": 6}, "refractive_index": {"mean": 2.046, "standard_error": 0.007, "cells": 4}, "static_dielectric_constant": {"mean": 12.614, "standard_error": 0.354, "cells": 4}, "mean_coordination": {"mean": 4.7, "standard_error": 0.035, "cells": 6}, "mean_bond_length_angstrom": {"mean": 1.983, "standard_error": 0.003, "cells": 6}, "formation_energy_ev_per_atom": {"mean": -1.756, "standard_error": 0.005, "cells": 6}, "reuss_lower_bound_on_youngs_modulus_gpa": 98.984, "neighbours": {"Ga": {"O": {"number": 4.476, "median_distance_angstrom": 1.883}}, "O": {"Ga": {"number": 1.058, "median_distance_angstrom": 1.883}, "Sn": {"number": 0.813, "median_distance_angstrom": 2.064}, "Zn": {"number": 1.611, "median_distance_angstrom": 2.007}}, "Sn": {"O": {"number": 5.755, "median_distance_angstrom": 2.064}}, "Zn": {"O": {"number": 4.437, "median_distance_angstrom": 2.007}}}, "notes_on_the_results": {"remarks": ["1 of the 6 melts showed Bragg peaks at first, and ended amorphous only when cooled again, faster.", "HSE06's highest filled and lowest empty levels at Γ, which may be a defect's, lie 2.53, 2.84, 2.50, 2.96 eV apart in the cells. It puts the six levels on each side of the gap 1.25 eV further apart, on average, than r²SCAN does.", "No Tauc gap is given, since the fitted line ends below the cells' lowest transitions.", "The cells' own indices are 2.059, 2.055, 2.034, 2.035, and those cells' mean density is 5.746 g/cm³."]}, "run_times": ["r²SCAN response to a field in our DFT code, 4 runs (101 atoms): 31 to 42 s each on one H100."]}